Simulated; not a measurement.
{"formula": "YTiRu2", "space_group": "P4/mmm", "property": "orbital make-up of the electronic states", "method": {"name": "r²SCAN, with Löwdin's projections of the states", "program": "our DFT code", "known_error": "In our tests on 61 crystals, our DFT code and VASP agreed within 0.05 eV on a centre and 1 point on a share nine times in ten, but another choice of orbitals often changes a share by 10 to 60% of itself, and typically moves a centre by 0.1 eV, or by 0.3 for an early metal's d and 0.7 for a metal's p."}, "notes": ["Our DFT code projects the states on free atoms' orbitals, made orthogonal by Löwdin's method, and our own script averages over energy, so counts and shares are approximate.", "A shell's centre is the mean energy of the middle 80% of its filled states, over all its element's atoms, and its marks are the means around their 10% and 90% points. Its count includes its share of the bonds, so a formally empty shell has one too.", "Energies are from the Fermi level, and states are counted down to −12 eV, or −17 for Y 4d and Ti 3d. A shell may have gaps between its marks, so its centre is a mean and needn't be a level. Weight in a distant band can pull a mark far out, and the centre too.", "Densities of states are of both spins, and are converged to about 5%, except beside narrow peaks and in dips. Those at the Fermi level are averaged over about 0.1 eV, so beside a steep edge they take in its tail.", "The rest of the states lies in shells that aren't named, such as most elements' outer s, or in no orbital, as between the atoms. Most metals' empty p shells aren't projected on, so their neighbours' counts and shares take in part of that weight.", "The d shell of Y is wide enough to take in part of the neighbours' states, so its weight in the filled states and at the Fermi level can be too high."], "structure": {"cell": {"a": 3.19, "c": 6.622}, "sites": [["Y", "1a", 0, 0, 0], ["Ti", "1b", 0, 0, 0.5], ["Ru", "2h", 0.5, 0.5, 0.2815]], "relaxed_in": "r²SCAN", "starting_structure": "a calculated one from the Alexandria database"}, "values": {"filled_shells": {"Y 4d": {"electrons_per_atom": 2.2, "centre_eV": -2.03, "lower_mark_eV": -3.6, "upper_mark_eV": -0.5}, "Ti 3d": {"electrons_per_atom": 2.7, "centre_eV": -2.15, "lower_mark_eV": -3.6, "upper_mark_eV": -0.6}, "Ru 4d": {"electrons_per_atom": 7.4, "centre_eV": -2.02, "lower_mark_eV": -3.5, "upper_mark_eV": -0.7}}, "states_at_the_fermi_level_per_eV_per_atom": 0.4, "mean_states_per_eV_per_atom_in_ranges_from_the_fermi_level": {"−1.5 to 0 eV": 1.27, "−0.3 to 0 eV": 0.59, "0 to 0.3 eV": 0.33, "0 to 1.5 eV": 0.5}, "shares_at_the_fermi_level_percent": {"Ru 4d": 36, "Ti 3d": 19, "Y 4d": 18, "the rest": 26}, "states_at_the_fermi_level_per_eV_per_atom_of_its_element": {"Y 4d": 0.3, "Ti 3d": 0.31, "Ru 4d": 0.29}}, "ground_state": {"method": "r²SCAN", "program": "our DFT code", "energy_above_hull_meV_per_atom": 74, "magnetic_order": "none"}, "notes_on_the_results": {"notes": ["Within 1.5 eV of the Fermi level the density of states, per eV and atom and averaged over about 0.1 eV, is highest (1.72) at −1.10 eV. Within 1.5 eV of the Fermi level it is lowest (0.22) at +0.80 eV."]}, "run_times": {"this_property": ["Our DFT code, r²SCAN single point with density of states (4 atoms, 726 k-points, 4,410-point k-mesh for the density of states): 13 s on 4 vCPUs (AMD EPYC)."]}}